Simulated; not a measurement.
{"formula": "Ga2TeS2", "space_group": "I4_1md", "property": "piezoelectric response", "method": {"name": "r²SCAN+rVV10, from the Berry phases and stresses of strained cells, the Born charges and the vibrations at Γ, at 0 K, with the response to a field in r²SCAN", "program": "dft", "known_error": "In our tests of r²SCAN on three crystals like wurtzite, d₃₃ was 2 to 20% from the measured one, and a soft crystal's coefficients, or those whose electrons' and atoms' parts largely cancel, can be much further off."}, "notes": ["The coefficients are the independent ones of one domain, in Voigt's notation, with x along a and y in the plane of a and b. e is for a held strain, and d for a free crystal.", "The values leave out spin–orbit coupling.", "The remaining notes are on the crystal's structure and ground state.", "The gap in r²SCAN+rVV10 is typically 20 to 30% too narrow, by our tests.", "With spin–orbit coupling a gap in r²SCAN+rVV10 is usually too narrow, so it needn't be nearer the real one than the gap without."], "caution": "Some of these results are doubtful; see the notes after them.", "structure": {"cell": {"a": 7.079, "c": 10.12}, "sites": [["Ga", "8b", 0, 0.2222, 0], ["Te", "4a", 0, 0, 0.5883], ["S", "8b", 0, 0.2578, 0.2247]], "relaxed_in": "r²SCAN+rVV10", "starting_structure": "a calculated one from the Materials Project"}, "values": {"largest_longitudinal_e_C_per_m2": 0.1, "largest_longitudinal_d_pC_per_N": 2.6, "largest_shear_d_pC_per_N": 3.5, "size_of_hydrostatic_d_pC_per_N": 0.8, "largest_longitudinal_g_mV_m_per_N": 39.5, "largest_thickness_coupling_k2_percent": 0.3, "largest_shear_thickness_coupling_k2_percent": 0.4, "largest_clamped_film_e31f_C_per_m2": 0.13, "largest_harvesting_figure_GPa": 0.3, "e_C_per_m2": {"e15": -0.02, "e31": -0.1, "e33": 0.1}, "d_pC_per_N": {"d15": -1.0, "d31": -1.7, "d33": 2.6}, "elastic_constants_GPa": {"C11": 69.5, "C12": 14.4, "C13": 16.4, "C33": 61.0, "C44": 25.4, "C66": 18.2}}, "ground_state": {"method": "r²SCAN+rVV10", "program": "dft", "energy_above_hull_meV_per_atom": 0, "magnetic_order": "none"}, "notes_on_the_results": {"notes": ["The longitudinal e is largest in size along c, at +0.10 C/m². Of that, −0.52 comes from the electrons with the atoms held, and +0.62 from the atoms' shifts, to which the vibration at 331 cm⁻¹ (80% S and 20% Ga, by kinetic energy) gives +0.51.", "A plate's most nearly longitudinal thickness vibration has a coupling k² of up to 0.3%, with the plate's normal along c. Along it, the static permittivity with the cell held is 7.4, and the stiffness against stretching is 61 GPa. A shear thickness vibration's k² is up to 0.4%, with the normal along (x, y, z) = (0.38, 0.38, 0.84).", "In a film that its substrate holds in the plane, the transverse coefficient e₃₁,f, which is the charge on its faces for a stretch in the plane, is up to 0.13 C/m² in size, with the film's normal along c. The harvesting figure e₃₁,f²/ε is up to 0.3 GPa, with the normal along c, where the film's relative permittivity is 7.4.", "In size, the largest longitudinal d is 2.6 pC/N, along c. The largest voltage coefficient g of a plate with electrodes on its faces, which is d over the free crystal's permittivity, both along its normal, is 39.5 mV m/N, along c. The largest shear coefficient of any cut is 3.5 pC/N in size, with the field along any direction 33° from c, and the shear in a plane that contains the field. The hydrostatic coefficient, which is the polarisation that an equal pressure on all sides gives, is 0.8 pC/N in size. For a field along the polar axis, in whichever sense gives the larger result, the least of the three principal strain coefficients is −1.7 pC/N.", "The electrons' and the atoms' parts largely cancel, so e and the figures that follow from it are rough."]}, "run_times": {"this_property": ["r²SCAN+rVV10 finite-difference Γ-point phonons with their ground state (10 atoms, 75 k-points): 2.1 min on 16 vCPUs (AMD EPYC).", "r²SCAN DFPT permittivity and Born charges with their ground state (10 atoms, 75 k-points, 144-point k-mesh for the field's response in a reduced basis): 1.9 min on 16 vCPUs (AMD EPYC).", "r²SCAN+rVV10 single point with Berry-phase polarisation, 5 runs (10 atoms, 4×4×4 k-mesh): 23 to 66 s each on 4 vCPUs (AMD EPYC), summing to 4.0 min.", "Together these used 79 vCPU-minutes."]}}